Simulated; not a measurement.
{"material": "Fm-3m Ag(100) on P4/mmm TaRu(101)", "family": "joints between two conductors", "design": {"substrate": "TaRu", "film": "Ag", "fit": 1}, "method": "One abrupt interface between two stoichiometric slabs in vacuum, at 0 K, with the film strained to the substrate. Each crystal was relaxed beforehand in r²SCAN+rVV10 in VASP. The learned potential PET-MAD ranked its faces and endings, and with D3 chose the arrangement, and but for a ferromagnet set the film's thinning and inner displacements and each slab's far face, which DFT holds as they are. r²SCAN+rVV10 in our DFT code (PAW, 480 eV, dipole correction) relaxed up to 6 Å on each side of the interface, and the same atoms of each slab alone, for up to three pairs of endings. The values are those of the pair with the highest work of separation less what its two cuts cost in the potential.", "check_against_measurements": {"summary": "The works were compared with published values for 30 pairs. The 6 pairs of solid elements, whose values rest on estimated surface energies, were 0.27 J/m² off (root mean square), but the 24 of a metal on a carbide, nitride or boride, mostly measured as liquid drops and then raised by 28% (the median by which the solid metals' calculated surface energies exceed their liquids' measured surface tensions), were 1.3 J/m² too high on average, and their differences hardly beat predicting none (1.15 against 1.26 J/m²). The work functions of 41 faces, nearly all of elements, were 0.31 eV off, and 0.11 eV too low on average. Works between other compounds, and the distance, are unchecked. About a fifth of the library was added after this comparison: most of its magnets, ordered alloys and semimetals, every crystal of over 24 atoms, and those with Pr, Nd or a noble gas.", "properties": {"work of separation": {"bar": "missed, with an error in a change of 1.18 J/m², against a bar of 0.45 and 1.44 for predicting no change", "least_change_taken_as_resolved": "1.45 J/m²"}, "contact potential": {"bar": "missed, with an error in a change of 0.41 eV, against a bar of 0.30 and 0.82 for predicting no change", "least_change_taken_as_resolved": "0.45 eV"}}}, "warnings": ["Nothing tests whether the two crystals would react, or whether this interface could be grown. Other faces, endings or oxygen contents can give very different values."], "substrate": {"formula": "TaRu", "space_group": "P4/mmm", "lattice_lengths_A": [3.042, 3.042, 3.378], "face": "(101)", "cells_in_the_ending": 1, "outer_planes_before_relaxing": "TaRu, TaRu at 2.3 Å", "bare_work_function_eV": 4.69}, "film": {"formula": "Ag", "space_group": "Fm-3m", "lattice_lengths_A": [4.083, 4.083, 4.083], "face": "(100)", "cells_in_the_ending": 1, "outer_planes_before_relaxing": "Ag, Ag at 2.0 Å", "bare_work_function_eV": 4.29}, "fit": "10 cells of Ag(100) on 6 of TaRu(101), with [021] along [10-1], in 83.0 Å² and 132 atoms; the film is strained by +0.0% and −0.4% in the plane and +0.3% along its normal", "values": {"work_of_separation_J_per_m2": 2.83, "shortest_distance_across_A": 2.68, "contact_potential_eV": -0.39}, "standard_errors": {}, "definitions": {"work_of_separation_J_per_m2": "The energy to part the interface into two relaxed slabs, with the film still strained.", "shortest_distance_across_A": "The shortest distance between an atom of the substrate and one of the film.", "contact_potential_eV": "The film's work function less the substrate's, on the bare faces that join."}, "search": ["the learned potential PET-MAD, with D3's dispersion, relaxed 32 placings, and has a work of separation of 3.21 J/m² for this one", "TaRu ends, before relaxing and in one cell of its face, in TaRu, TaRu at 2.3 Å"], "other_endings": [], "bonding": "shortest distance across 2.68 Å (Ag–Ru, the film's atom first); contacts within 1.17 times their covalent radii and 0.7 Å of both atoms' shortest: Ag–Ru 15.7 per nm² at 2.68–3.26 Å, Ag–Ta 19.3 per nm² at 2.71–3.31 Å", "structure": {"cell_A": [[0.0, 9.092, 0.0], [-9.126, 0.0, 0.0], [0.0, 0.0, 38.4]], "symbols": "Ta Ru Ta Ru Ta Ru Ta Ru Ta Ru Ta Ru Ta Ru Ta Ru Ta Ru Ta Ru Ta Ru Ta Ru Ta Ru Ta Ru Ta Ru Ta Ru Ta Ru Ta Ru Ta Ru Ta Ru Ta Ru Ta Ru Ta Ru Ta Ru Ta Ru Ta Ru Ta Ru Ta Ru Ta Ru Ta Ru Ta Ru Ta Ru Ta Ru Ta Ru Ta Ru Ta Ru Ag Ag Ag Ag Ag Ag Ag Ag Ag Ag Ag Ag Ag Ag Ag Ag Ag Ag Ag Ag Ag Ag Ag Ag Ag Ag Ag Ag Ag Ag Ag Ag Ag Ag Ag Ag Ag Ag Ag Ag Ag Ag Ag Ag Ag Ag Ag Ag Ag Ag Ag Ag Ag Ag Ag Ag Ag Ag Ag Ag", "substrate_atoms": 72, "positions_from_the_learned_potential_A": [[-6.08, 3.04, 7.23], [-4.56, 0.77, 7.44], [-6.08, 0.76, 9.48], [-4.56, 3.04, 9.5], [-6.08, 2.99, 11.76], [-4.56, 0.71, 11.76], [-6.1, 0.61, 14.08], [-4.56, 2.89, 13.91], [-6.08, 2.43, 16.3], [-4.58, 0.14, 16.37], [-6.17, 0.09, 18.59], [-4.56, 2.35, 18.49], [-6.08, 7.58, 7.23], [-4.56, 5.32, 7.44], [-6.08, 5.31, 9.48], [-4.56, 7.59, 9.5], [-6.08, 7.53, 11.76], [-4.56, 5.26, 11.76], [-6.06, 5.14, 14.08], [-4.57, 7.5, 13.9], [-6.11, 6.98, 16.22], [-4.56, 4.59, 16.4], [-6.01, 4.72, 18.67], [-4.58, 6.93, 18.25], [-3.04, 3.04, 7.23], [-1.52, 0.77, 7.44], [-3.04, 0.76, 9.48], [-1.52, 3.04, 9.5], [-3.04, 2.99, 11.76], [-1.52, 0.71, 11.76], [-3.03, 0.61, 14.09], [-1.52, 2.92, 13.91], [-3.05, 2.41, 16.31], [-1.55, 0.08, 16.43], [-3.12, 0.04, 18.66], [-1.52, 2.41, 18.38], [-3.04, 7.58, 7.23], [-1.52, 5.32, 7.44], [-3.04, 5.31, 9.48], [-1.52, 7.59, 9.5], [-3.04, 7.53, 11.76], [-1.52, 5.26, 11.76], [-3.05, 5.14, 14.08], [-1.53, 7.48, 13.9], [-3.05, 6.98, 16.22], [-1.51, 4.63, 16.37], [-2.98, 4.72, 18.59], [-1.52, 6.86, 18.36], [-9.12, 3.04, 7.23], [-7.6, 0.77, 7.44], [-9.13, 0.76, 9.48], [-7.61, 3.04, 9.5], [0.0, 2.99, 11.76], [-7.6, 0.71, 11.76], [-0.01, 0.61, 14.08], [-7.6, 2.93, 13.91], [-0.01, 2.43, 16.25], [-7.64, 0.09, 16.38], [-0.1, 0.15, 18.66], [-7.62, 2.34, 18.35], [-9.12, 7.58, 7.23], [-7.6, 5.32, 7.44], [-9.13, 5.31, 9.48], [-7.61, 7.59, 9.5], [0.0, 7.53, 11.76], [-7.6, 5.26, 11.76], [-9.12, 5.15, 14.09], [-7.61, 7.47, 13.9], [-0.01, 6.97, 16.27], [-7.59, 4.64, 16.42], [-9.03, 4.62, 18.63], [-7.61, 6.95, 18.37], [-6.34, 7.73, 31.17], [-8.17, 8.63, 29.15], [-6.34, 7.73, 27.1], [-8.15, 8.63, 25.04], [-6.26, 7.7, 23.02], [-7.86, 8.57, 20.94], [-3.61, 8.64, 31.17], [-5.43, 0.45, 29.15], [-3.6, 8.63, 27.1], [-5.42, 0.44, 25.07], [-3.49, 8.64, 23.03], [-5.13, 0.48, 21.05], [-0.87, 0.45, 31.17], [-2.69, 1.36, 29.15], [-0.86, 0.45, 27.1], [-2.66, 1.37, 25.06], [-0.78, 0.52, 22.96], [-2.58, 1.55, 20.94], [-5.43, 5.0, 31.17], [-7.25, 5.91, 29.15], [-5.43, 5.0, 27.1], [-7.28, 5.91, 25.04], [-5.54, 4.98, 23.0], [-7.42, 5.76, 20.93], [-2.69, 5.91, 31.17], [-4.52, 6.82, 29.15], [-2.69, 5.91, 27.1], [-4.52, 6.82, 25.08], [-2.79, 5.93, 23.06], [-4.49, 6.77, 20.94], [-9.08, 6.82, 31.17], [-1.78, 7.72, 29.15], [-9.08, 6.82, 27.1], [-1.75, 7.73, 25.05], [-9.1, 6.83, 22.98], [-1.66, 7.93, 20.92], [-4.52, 2.27, 31.17], [-6.34, 3.18, 29.15], [-4.51, 2.27, 27.1], [-6.37, 3.18, 25.06], [-4.52, 2.26, 23.11], [-6.43, 2.99, 20.88], [-1.78, 3.18, 31.17], [-3.6, 4.09, 29.15], [-1.78, 3.18, 27.1], [-3.63, 4.1, 25.08], [-1.81, 3.23, 23.03], [-3.88, 3.99, 21.03], [-8.17, 4.09, 31.17], [-0.87, 5.0, 29.15], [-8.16, 4.09, 27.1], [-0.87, 5.01, 25.05], [-8.24, 4.05, 22.96], [-1.23, 5.11, 20.96], [-7.26, 1.36, 31.17], [-9.08, 2.27, 29.15], [-7.25, 1.36, 27.1], [-9.07, 2.27, 25.05], [-7.22, 1.33, 23.0], [-9.09, 2.35, 20.83]], "relaxed_positions_A": [[-6.08, 3.04, 7.23], [-4.56, 0.77, 7.44], [-6.08, 0.76, 9.48], [-4.56, 3.04, 9.5], [-6.08, 2.99, 11.76], [-4.56, 0.71, 11.76], [-6.1, 0.62, 14.1], [-4.56, 2.93, 13.89], [-6.06, 2.47, 16.28], [-4.58, 0.17, 16.4], [-6.16, 0.15, 18.59], [-4.56, 2.38, 18.49], [-6.08, 7.58, 7.23], [-4.56, 5.32, 7.44], [-6.08, 5.31, 9.48], [-4.56, 7.59, 9.5], [-6.08, 7.53, 11.76], [-4.56, 5.26, 11.76], [-6.06, 5.16, 14.1], [-4.57, 7.52, 13.88], [-6.1, 7.01, 16.23], [-4.55, 4.65, 16.42], [-6.01, 4.76, 18.64], [-4.56, 6.98, 18.32], [-3.04, 3.04, 7.23], [-1.52, 0.77, 7.44], [-3.04, 0.76, 9.48], [-1.52, 3.04, 9.5], [-3.04, 2.99, 11.76], [-1.52, 0.71, 11.76], [-3.04, 0.63, 14.1], [-1.52, 2.95, 13.88], [-3.04, 2.46, 16.29], [-1.54, 0.13, 16.43], [-3.1, 0.1, 18.63], [-1.53, 2.45, 18.4], [-3.04, 7.58, 7.23], [-1.52, 5.32, 7.44], [-3.04, 5.31, 9.48], [-1.52, 7.59, 9.5], [-3.04, 7.53, 11.76], [-1.52, 5.26, 11.76], [-3.04, 5.16, 14.1], [-1.53, 7.5, 13.88], [-3.04, 7.01, 16.22], [-1.5, 4.67, 16.39], [-2.99, 4.77, 18.59], [-1.51, 6.91, 18.38], [-9.12, 3.04, 7.23], [-7.6, 0.77, 7.44], [-9.13, 0.76, 9.48], [-7.61, 3.04, 9.5], [0.0, 2.99, 11.76], [-7.6, 0.71, 11.76], [-0.01, 0.62, 14.1], [-7.6, 2.95, 13.89], [0.0, 2.46, 16.25], [-7.63, 0.13, 16.4], [-0.08, 0.21, 18.64], [-7.61, 2.38, 18.37], [-9.12, 7.58, 7.23], [-7.6, 5.32, 7.44], [-9.13, 5.31, 9.48], [-7.61, 7.59, 9.5], [0.0, 7.53, 11.76], [-7.6, 5.26, 11.76], [-9.11, 5.16, 14.09], [-7.61, 7.5, 13.88], [-0.0, 7.01, 16.26], [-7.58, 4.68, 16.41], [-9.04, 4.68, 18.61], [-7.61, 6.98, 18.4], [-6.34, 7.74, 31.3], [-8.17, 8.64, 29.28], [-6.34, 7.74, 27.23], [-8.16, 8.65, 25.12], [-6.28, 7.72, 23.08], [-7.87, 8.59, 20.96], [-3.61, 8.65, 31.3], [-5.43, 0.46, 29.28], [-3.6, 8.65, 27.23], [-5.42, 0.46, 25.16], [-3.49, 8.65, 23.1], [-5.13, 0.47, 21.08], [-0.87, 0.46, 31.3], [-2.69, 1.37, 29.28], [-0.87, 0.46, 27.23], [-2.66, 1.38, 25.15], [-0.79, 0.52, 22.99], [-2.59, 1.57, 20.94], [-5.43, 5.01, 31.3], [-7.26, 5.92, 29.28], [-5.43, 5.01, 27.23], [-7.28, 5.92, 25.13], [-5.53, 4.98, 23.06], [-7.39, 5.78, 20.95], [-2.69, 5.92, 31.3], [-4.52, 6.83, 29.28], [-2.69, 5.92, 27.23], [-4.52, 6.83, 25.16], [-2.77, 5.93, 23.11], [-4.5, 6.78, 20.99], [-9.08, 6.83, 31.3], [-1.78, 7.74, 29.28], [-9.08, 6.83, 27.23], [-1.75, 7.74, 25.15], [-9.1, 6.84, 23.02], [-1.7, 7.94, 20.93], [-4.52, 2.28, 31.3], [-6.34, 3.19, 29.28], [-4.52, 2.28, 27.23], [-6.37, 3.18, 25.14], [-4.51, 2.27, 23.15], [-6.4, 3.0, 20.86], [-1.78, 3.19, 31.3], [-3.61, 4.1, 29.28], [-1.78, 3.19, 27.23], [-3.62, 4.1, 25.17], [-1.8, 3.24, 23.07], [-3.87, 4.02, 21.05], [-8.17, 4.1, 31.3], [-0.87, 5.01, 29.28], [-8.17, 4.1, 27.23], [-0.87, 5.01, 25.14], [-8.23, 4.07, 23.0], [-1.21, 5.12, 20.99], [-7.26, 1.37, 31.3], [-9.08, 2.28, 29.28], [-7.25, 1.37, 27.23], [-9.07, 2.28, 25.13], [-7.22, 1.35, 23.03], [-9.08, 2.36, 20.82]], "largest_force_eV_per_A": 0.078}, "run_times": ["structure search with the learned potential PET-MAD and D3 (132 atoms): 127 s on 16 vCPUs (Intel Xeon).", "r²SCAN+rVV10 relaxation of a slab in our DFT code, 3 runs (60 to 132 atoms): 60 to 302 s each on 16 vCPUs (AMD EPYC, Intel Xeon).", "r²SCAN+rVV10 single point of a slab in our DFT code, 3 runs (60 to 132 atoms): 59 to 347 s each on 16 vCPUs (AMD EPYC, Intel Xeon)."]}